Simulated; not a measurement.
{"formula": "Na2PtH2F8", "space_group": "C2/m", "property": "band gap", "method": {"name": "HSE06, without phonons or spin–orbit coupling, but for the values that name the coupling", "program": "dft", "known_error": "We have no test on such crystals, and in our tests on nine compounds of Pd, Pt or Ir without moments, none an oxide, fluoride or chloride, HSE06 missed the measured gap by 0.3 eV on average, either way."}, "notes": ["If this gap lies between the filled and the empty d levels of Pt, excitations within that shell can absorb light far below it.", "The change that spin–orbit coupling makes to the gap is from HSE06 made self-consistent with it.", "Coordinates of k are in the reciprocal axes of the conventional cell."], "values": {"band_gap_eV": 4.77, "gap_type": "direct", "valence_top_at": "zone-boundary point k = (1, 0, −0.5)", "conduction_bottom_at": "zone-boundary point k = (1, 0, −0.5)", "least_direct_gap_eV": 4.77, "band_gap_with_spin_orbit_eV": 4.58, "least_direct_gap_with_spin_orbit_eV": 4.58}, "structure": {"cell": {"a": 7.362, "b": 8.111, "c": 5.448, "beta": 114.27}, "sites": [["Na", "4g", 0, 0.268, 0], ["Pt", "2c", 0, 0, 0.5], ["H", "4i", 0.3588, 0, 0.2852], ["F", "4i", 0.1429, 0, 0.2676], ["F", "4i", 0.4712, 0, 0.2399], ["F", "8j", 0.1649, 0.1704, 0.739]], "relaxed_in": "r²SCAN", "starting_structure": "a calculated one, made by putting other elements into a structure from the Materials Project or the Crystallography Open Database and relaxing it with the learned potential PET-OMat"}, "ground_state": {"method": "r²SCAN", "program": "dft", "energy_above_hull_meV_per_atom": 0, "band_gap_eV": 3.05, "band_gap_with_spin_orbit_eV": 2.87, "magnetic_order": "none"}, "run_times": {"this_property": ["HSE06 single point with band energies, 2 runs (13 atoms): 5 s (3×3×3 k-mesh, bands at 1 k-point) and 12 s (36 k-points, bands at 6 k-points) on 16 vCPUs.", "HSE06+SOC single point with band energies (13 atoms, 3×3×3 k-mesh, bands at 1 k-point): 40 s on 16 vCPUs (AMD EPYC).", "Together these used 15 vCPU-minutes."]}}